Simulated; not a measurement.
{"formula": "Y3Mg3Ag2Au", "space_group": "P-62m", "property": "optical response and colour of a metal", "method": {"name": "r²SCAN", "program": "dft", "known_error": "In our tests on 21 metals, its reflectance near 633 nm missed the measured one by 4 percentage points in the median, but by 19 to 28 in copper, TiN and AuAl₂, and in an earlier test by 38 in VN."}, "notes": ["The spectrum is that of independent particles, without local fields or spin–orbit coupling. The free electrons' damping isn't calculated, but taken as 0.1 eV. The transitions between bands are smeared by 0.1 eV, and their lifetimes, which would smooth peaks and dips, are left out.", "A reflectance is a flat surface's at normal incidence, and the colour is that of its mirror reflection in daylight. They and ε are means over polarisations. The film is free-standing and has that mean ε, and the sunlight is AM1.5G. The sphere is far smaller than the wavelength, and a value for a range is a mean over photon energy.", "r²SCAN puts the filled d bands of Ag too high, so any transitions from them begin too low, in a true metal by some tenths of an eV.", "The lowest plasmon is taken as the first energy at which ε₁ rises through zero with an ε₂ under 2, or under 5 if that zero is sharp. The strongest peak of energy loss can lie far higher."], "structure": {"cell": {"a": 7.569, "c": 4.215}, "sites": [["Y", "3f", 0.4083, 0, 0], ["Mg", "3g", 0.7578, 0, 0.5], ["Ag", "2d", "1/3", "2/3", 0.5], ["Au", "1a", 0, 0, 0]], "relaxed_in": "r²SCAN", "starting_structure": "a calculated one from the Open Quantum Materials Database"}, "values": {"unscreened_plasma_energy_of_free_electrons_eV": 3.77, "least_unscreened_plasma_energy_over_polarisations_eV": 3.04, "polarisation_of_plasmon_and_onset": "along c", "lowest_plasmon_eV": 5.02, "interband_onset_eV": null, "reflectance_percent": {"450 nm": 55, "550 nm": 67, "633 nm": 66, "650 nm": 65}, "permittivity_at_633_nm": {"ε1": -9.5, "ε2": 17}, "interband_ε2": {"0.5 eV": 96, "0.75 eV": 42, "1 eV": 26, "1.25 eV": 21, "1.5 eV": 24, "2 eV": 16, "3 eV": 7.3, "5 eV": 4.9}, "plasmonic_quality_−ε1/ε2_at_633_nm": 0.57, "colour_CIELAB": {"L*": 84, "a*": -3, "b*": 9, "C*": 9}, "sunlight_absorbed_by_an_opaque_piece_percent": 34, "daylight_through_a_10_nm_film_percent": 32, "width_of_hyperbolic_range_eV": 0.0, "absorption_of_a_small_sphere_in_water_um2_per_um3": {"400 to 700 nm": 26, "700 to 1350 nm": 5.6}, "mean_interband_ε2_from_800_to_2500_nm": 36}, "ground_state": {"method": "r²SCAN", "program": "dft", "energy_above_hull_meV_per_atom": 11, "magnetic_order": "none"}, "notes_on_the_results": {"notes": ["The free electrons' plasma energy is 3.77 eV (3.0 across c and 4.9 along c). The plasmon is given for light polarised along c, where the crystal conducts best. That polarisation's ε₁ first rises through zero at 3.97 eV, but with an ε₂ of 4.5 that is too damped to count as a plasmon. With such a loss a zero counts only if its width is under a fifth of its energy, and this one's width is 1.49 eV. The lowest zero that is sharp, or has little loss, is the plasmon at 5.02 eV. By axis, the lowest plasmons are: none under 8 eV (a zero at 4.24 eV is too damped) across c and 5.02 eV (a zero at 3.97 eV is too damped) along c.", "Up to 8 eV, the mean ε₂ of the transitions between bands has a local peak of 6.3 at 5.7 eV. For light polarised along c, the ε₂ of the transitions between bands is already over 1 at 0.3 eV, the lowest energy that is looked at, so no onset is given. A clear window, in which it stays under 1 just above the plasmon, is looked for only where the plasmon lies under 5 eV.", "At 633 nm, depending on the polarisation, it reflects 64% across c and 69% along c, a contrast of 6 points by the unrounded values.", "Between 0.5 and 5 eV, a small sphere of it in water absorbs with its most prominent peak at 3.52 eV, where its cross-section for each volume is 92 μm² per μm³ and ε is −2.9 + 3.5i for the polarisation that absorbs most. The sphere's plasmon needs ε₁ near −3.5 and a small ε₂.", "From 4.31 eV to 5.02 eV, ε₁ is negative for one polarisation and positive for another, and that is the widest of several such stretches. But to count as hyperbolic it has to be larger in size than ε₂ in both, and no such range is 0.05 eV wide. Within that stretch it comes nearest at 4.84 eV, where ε is 1.5 + 4.1i across c and −0.83 + 4.8i along c."]}, "run_times": {"this_property": ["r²SCAN single point with independent-particle optics (9 atoms, 360 k-points, 137 bands, k·p interpolation between the k-points): 1.8 min on 4 vCPUs (AMD EPYC)."]}}